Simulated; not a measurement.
{"formula": "K3Cu3Th2S7", "space_group": "Cmcm", "property": "cell", "units": {"volume": "Å³ per atom", "a": "Å", "b": "Å", "c": "Å"}, "notes": ["A calculated cell leaves out zero-point and thermal expansion, unless its method names them.", "The starting structure is a calculated one from the Materials Project, with 30 atoms in the primitive cell.", "Its structure was published in Pbcn, which lies within 0.1 Å of Cmcm, the group used here.", "A method without structure_from relaxed the crystal itself. Its time sums all of its runs on this crystal, with any search of magnetic orders. A method with structure_from starts from that ground state, whose runs its time leaves out, and so does one with relaxed_again_from, which then relaxes the crystal by its own method. Runs on elements and free atoms, which many crystals share, are mostly left out too. Machines differ, so like runs' times can differ severalfold. K-points are counted before symmetry."], "calculated": {"the local density approximation": [{"method": "LDA", "program": "our DFT code", "values": {"volume": 21.79, "a": 3.961, "b": 13.663, "c": 24.161}, "vCPU_hours": 0.48, "longest_run": "Our DFT code, LDA single point with band energies (30 atoms, 20 k-points, bands at 54 k-points): 66 s on 16 vCPUs (AMD EPYC)"}], "GGAs": [{"method": "AM05", "program": "VASP 6.6.1", "values": {"volume": 23.36, "a": 4.018, "b": 14.305, "c": 24.388}}, {"method": "BLYP", "program": "our DFT code", "values": {"volume": 25.8, "a": 4.162, "b": 14.721, "c": 25.265}, "vCPU_hours": 0.35, "longest_run": "Our DFT code, BLYP relaxation (30 atoms, 20 k-points, 7 steps): 29 s on 16 vCPUs (AMD EPYC)"}, {"method": "PBE", "program": "VASP 6.6.1", "values": {"volume": 24.23, "a": 4.074, "b": 14.43, "c": 24.729}}, {"method": "PBE", "program": "our DFT code", "values": {"volume": 24.19, "a": 4.072, "b": 14.418, "c": 24.725}, "vCPU_hours": 0.26, "longest_run": "Our DFT code, PBE single point (30 atoms, 20 k-points, spin-polarised): 28 s on 4 vCPUs (AMD EPYC)"}, {"method": "PBEsol", "program": "our DFT code", "values": {"volume": 22.84, "a": 4.002, "b": 14.054, "c": 24.367}, "vCPU_hours": 0.27, "longest_run": "Our DFT code, PBEsol single point (30 atoms, 20 k-points, spin-polarised): 28 s on 4 vCPUs (AMD EPYC)"}, {"method": "PBEsol", "program": "VASP 6.6.1", "values": {"volume": 22.86, "a": 4.005, "b": 14.057, "c": 24.358}}, {"method": "revPBE", "program": "our DFT code", "values": {"volume": 25.25, "a": 4.112, "b": 14.788, "c": 24.91}, "vCPU_hours": 0.45, "longest_run": "Our DFT code, revPBE relaxation (30 atoms, 20 k-points, 6 steps): 48 s on 16 vCPUs (Intel Xeon)"}, {"method": "RPBE", "program": "our DFT code", "values": {"volume": 25.53, "a": 4.126, "b": 14.854, "c": 24.989}, "vCPU_hours": 0.34, "longest_run": "Our DFT code, RPBE single point (30 atoms, 20 k-points, spin-polarised): 29 s on 4 vCPUs (AMD EPYC)"}], "GGAs with dispersion forces": [{"method": "BEEF-vdW", "program": "VASP 6.6.1", "values": {"volume": 24.47, "a": 4.096, "b": 14.419, "c": 24.859}}, {"method": "optB86b-vdW", "program": "VASP 6.6.1", "values": {"volume": 23.1, "a": 4.035, "b": 13.991, "c": 24.558}}, {"method": "optB88-vdW", "program": "VASP 6.6.1", "values": {"volume": 23.44, "a": 4.061, "b": 14.009, "c": 24.722}}, {"method": "rev-vdW-DF2", "program": "VASP 6.6.1", "values": {"volume": 23.2, "a": 4.041, "b": 14.013, "c": 24.588}}, {"method": "rVV10", "program": "VASP 6.6.1", "values": {"volume": 23.77, "a": 4.085, "b": 14.034, "c": 24.877}}, {"method": "vdW-DF-cx", "program": "VASP 6.6.1", "values": {"volume": 22.96, "a": 4.017, "b": 14.026, "c": 24.449}}, {"method": "vdW-DF2", "program": "VASP 6.6.1", "values": {"volume": 25.44, "a": 4.179, "b": 14.374, "c": 25.411}}, {"method": "vdW-DF3-opt2", "program": "VASP 6.6.1", "values": {"volume": 22.98, "a": 4.032, "b": 13.941, "c": 24.537}}], "meta-GGAs": [{"method": "LAK", "program": "VASP 6.6.1", "values": {"volume": 24.17, "a": 4.106, "b": 14.112, "c": 25.023}}, {"method": "MS2", "program": "VASP 6.6.1", "values": {"volume": 23.34, "a": 4.023, "b": 14.263, "c": 24.411}}, {"method": "revTPSS", "program": "VASP 6.6.1", "values": {"volume": 23.58, "a": 4.03, "b": 14.38, "c": 24.418}}, {"method": "r²SCAN", "program": "our DFT code", "values": {"volume": 23.67, "a": 4.057, "b": 14.172, "c": 24.698}, "vCPU_hours": 0.42, "longest_run": "Our DFT code, r²SCAN single point with band energies (30 atoms, 20 k-points, bands at 44 k-points): 22 s on 16 vCPUs (AMD EPYC)"}, {"method": "r²SCAN", "program": "VASP 6.6.1", "values": {"volume": 23.67, "a": 4.057, "b": 14.174, "c": 24.694}}, {"method": "r²SCAN+D4", "program": "our DFT code", "values": {"volume": 23.24, "a": 4.041, "b": 14.015, "c": 24.624}, "vCPU_hours": 0.65, "longest_run": "Our DFT code, r²SCAN+D4 relaxation (30 atoms, 20 k-points, 6 steps): 60 s on 16 vCPUs (Intel Xeon)"}, {"method": "r²SCAN+rVV10", "program": "our DFT code", "values": {"volume": 23.08, "a": 4.035, "b": 13.953, "c": 24.599}, "vCPU_hours": 0.45, "longest_run": "Our DFT code, r²SCAN+rVV10 single point (30 atoms, 54 k-points): 25 s on 16 vCPUs (AMD EPYC)"}, {"method": "r²SCAN-L", "program": "VASP 6.6.1", "values": {"volume": 23.53, "a": 4.055, "b": 14.123, "c": 24.653}}, {"method": "SCAN", "program": "VASP 6.6.1", "values": {"volume": 23.41, "a": 4.042, "b": 14.131, "c": 24.593}}], "hybrid functionals": [{"method": "B3LYP", "program": "our DFT code", "values": {"volume": 25.26, "a": 4.144, "b": 14.544, "c": 25.152}, "vCPU_hours": 2.8, "longest_run": "Our DFT code, B3LYP relaxation (30 atoms, 12 k-points, 6 steps): 3.6 min on 32 vCPUs (AMD EPYC)"}, {"method": "HSE06", "program": "our DFT code", "values": {"volume": 24.02, "a": 4.076, "b": 14.309, "c": 24.705}, "vCPU_hours": 2.0, "longest_run": "Our DFT code, HSE06 relaxation (30 atoms, 12 k-points, 5 steps): 2.0 min on 32 vCPUs (Intel Xeon)"}, {"method": "HSE06+D3", "program": "our DFT code", "values": {"volume": 22.16, "a": 4.003, "b": 13.636, "c": 24.354}, "vCPU_hours": 2.7, "longest_run": "Our DFT code, HSE06+D3 relaxation (30 atoms, 12 k-points, 5 steps): 3.6 min on 32 vCPUs (Intel Xeon)"}, {"method": "HSEsol", "program": "our DFT code", "values": {"volume": 23.08, "a": 4.029, "b": 14.058, "c": 24.447}, "vCPU_hours": 8.8, "longest_run": "Our DFT code, HSEsol relaxation (30 atoms, 12 k-points, 6 steps): 12 min on 32 vCPUs (AMD EPYC)"}, {"method": "PBE0", "program": "our DFT code", "values": {"volume": 23.98, "a": 4.074, "b": 14.295, "c": 24.699}, "vCPU_hours": 2.0, "longest_run": "Our DFT code, PBE0 relaxation (30 atoms, 12 k-points, 5 steps): 1.9 min on 32 vCPUs (AMD EPYC)"}, {"method": "r²SCAN0", "program": "our DFT code", "values": {"volume": 23.71, "a": 4.07, "b": 14.143, "c": 24.711}, "vCPU_hours": 3.0, "longest_run": "Our DFT code, r²SCAN0 relaxation (30 atoms, 12 k-points, 5 steps): 2.9 min on 32 vCPUs (Intel Xeon)"}, {"method": "r²SCANh", "program": "our DFT code", "values": {"volume": 23.69, "a": 4.063, "b": 14.163, "c": 24.705}, "vCPU_hours": 1.9, "longest_run": "Our DFT code, r²SCANh single point (30 atoms, 20 k-points): 96 s on 32 vCPUs (Intel Xeon)"}]}, "without_a_value": [{"methods": ["revPBE+D3 in our DFT code"]}, {"methods": ["r²SCAN+D3 in our DFT code"]}, {"methods": ["r²SCAN in ABINIT"], "why": "Our set-up doesn't run it."}, {"methods": ["PBE+D3 in our DFT code"]}, {"methods": ["OFR2 in VASP"], "why": "Our set-up doesn't run it."}]}